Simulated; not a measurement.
{"formula": "Cs2BaPb2Se4", "space_group": "C2/m", "property": "effective masses", "method": {"name": "r²SCAN+rVV10 without spin–orbit coupling or phonons, as the bare bands' conductivity masses, averaged over each edge's carriers at 300 K", "program": "The DFT code and BoltzTraP2 26.3.1", "known_error": "Without spin–orbit coupling, masses in compounds of Tl, Pb, Bi, Po or At can be far off, and in our tests on two lead chalcogenides were about four times the measured ones or more."}, "notes": ["A carrier's mass is the harmonic mean over directions.", "The distance to the next band is the least at one k-point, among the states within 0.1 eV of the edge.", "Spin–orbit coupling on its heavy atoms can change the masses markedly.", "Coordinates of k are in the reciprocal axes of the conventional cell.", "The remaining notes are on the crystal's structure and ground state.", "With spin–orbit coupling a gap in r²SCAN+rVV10 is usually too narrow, so it needn't be nearer the real one than the gap without."], "caution": "The crystal's structure or ground state is in some doubt; see the notes after the results.", "structure": {"cell": {"a": 19.111, "b": 4.379, "c": 9.085, "beta": 118.28}, "sites": [["Cs", "4i", 0.1177, 0, 0.5464], ["Ba", "2a", 0, 0, 0], ["Pb", "4i", 0.3099, 0, 0.9605], ["Se", "4i", 0.1906, 0, 0.2433], ["Se", "4i", 0.4609, 0, 0.219]], "relaxed_in": "r²SCAN+rVV10", "starting_structure": "a calculated one from the Alexandria database"}, "values": {"electron_mass_mₑ": 0.38, "electron_masses_by_direction_mₑ": {"along b": 0.18, "normal to the ab plane": 0.58, "along a": 2.4}, "electron_density_of_states_mass_mₑ": 0.6, "effective_density_of_conduction_states_at_300_K_per_cm3": 1.2e+19, "conduction_bottom_at": "Γ", "distance_to_the_next_conduction_band_eV": 0.83, "hole_mass_mₑ": 1.2, "hole_masses_by_direction_mₑ": {"along b": 0.74, "at 14° from a": 1.1, "at 14° from the normal to the ab plane": 3.7}, "hole_density_of_states_mass_mₑ": 2.2, "effective_density_of_valence_states_at_300_K_per_cm3": 8.3e+19, "valence_top_at": "near k = (0.05, 0.09, 0.04)", "distance_to_the_next_valence_band_eV": 0.29}, "ground_state": {"method": "r²SCAN+rVV10", "program": "dft", "energy_above_hull_meV_per_atom": 12, "magnetic_order": "none"}, "notes_on_the_results": {"notes": ["The remaining notes are on the crystal's structure and ground state.", "Spin–orbit coupling narrows the gap in r²SCAN+rVV10 little, if at all. In our tests on such compounds of Pb, Bi or Po, that gap was typically 20 to 30% narrower than HSE06's, which may itself be too wide."]}, "run_times": {"this_property": ["r²SCAN+rVV10 single point with band energies, 6 runs (9 atoms, 36 k-points): from 6 s (bands at 50 k-points) to 23 s (bands at 256 k-points) on 16 vCPUs (Intel Xeon), summing to 86 s.", "r²SCAN+rVV10 single point with band energies (9 atoms, 36 k-points, bands at 1 k-point): 9 s on 4 vCPUs (Intel Xeon).", "BoltzTraP2, band interpolation and Boltzmann transport (9 atoms, 4 bands, 743 irreducible k-points): 16 s on 4 vCPUs (AMD EPYC).", "Together these used 25 vCPU-minutes."]}}